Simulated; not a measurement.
{"series": "Permittivity and gap: perovskite AZrO₃ with 1 Ga for Zr and 1 interstitial H in 8 formula units, in the lowest arrangement found, stress-free", "what_changes": "A", "about": "These values are gathered from the members' own records, and the series may have further members that aren't given here. A pair of members is compared in the methods that have both. The methods disagree on it if two put it in opposite orders, each by more than any stated margin, and it's otherwise too close to tell if one is within that margin. Signs are counted likewise. A percentage is null where the mean size is within the margin. Agreement between methods doesn't show that they're right.", "quantities": [{"quantity": "1000 over the mean static permittivity", "methods_and_checks": ["DFT in VASP at 0 K, in small ordered cells, from structures that the learned potential PET-MAD proposed. Each functional has its own relaxations. A ferroelectric cell's permittivity is that of one frozen domain. So a dopant or strain that makes it more polar can lower it here, and yet raise it at room temperature, by bringing the Curie point nearer. No such permittivity has a check against measurements. Of the checks against measurements that bear on such cells, r²SCAN+rVV10 passed 2 and missed 1, as the members' records say. It missed the check of changes with doping and alloying. A doped cell is one arrangement in one shape of cell, either of which can decide the sign of a change."], "members": [{"member": "Ba", "note": "Its own record lists a doubt.", "r²SCAN+rVV10": 23.7, "PBEsol": 20.8, "LDA": 22.9}, {"member": "Sr", "note": "By formal charges, its ions' shifts give a polarisation in µC/cm² of 1.1 in r²SCAN+rVV10, 1.4 in PBEsol and 1.6 in the LDA. Its own record lists a doubt.", "r²SCAN+rVV10": 31.1, "PBEsol": 28.8, "LDA": 32.2}], "agreement": {"margin": 0.4, "all methods": {"on_each_member's_sign": {"agree": 2, "disagree": 0}, "on_each_pair's_order": {"agree": 1, "disagree": 0}}, "PBEsol against r²SCAN+rVV10": {"on_each_member's_sign": {"agree": 2, "disagree": 0}, "on_each_pair's_order": {"agree": 1, "disagree": 0}, "mean_difference": -2.6, "mean_absolute_difference_as_percent_of_the_mean_size": 9.5, "mean_absolute_difference_in_changes_between_members_as_percent_of_their_mean_size": 8.1}, "LDA against r²SCAN+rVV10": {"on_each_member's_sign": {"agree": 2, "disagree": 0}, "on_each_pair's_order": {"agree": 1, "disagree": 0}, "mean_difference": 0.15, "mean_absolute_difference_as_percent_of_the_mean_size": 3.5, "mean_absolute_difference_in_changes_between_members_as_percent_of_their_mean_size": 25.7}}}, {"quantity": "the permittivity between fields of ±1 MV/cm along the most polarisable axis", "methods_and_checks": ["DFT in VASP at 0 K, in small ordered cells, from structures that the learned potential PET-MAD proposed. Each functional has its own relaxations. For such cells it has no check against measurements. A doped cell is one arrangement in one shape of cell, either of which can decide the sign of a change."], "members": [{"member": "Ba", "note": "Its own record lists a doubt.", "r²SCAN+rVV10": 44.2, "PBEsol": 52.7, "LDA": 48.6}, {"member": "Sr", "note": "Its own record lists a doubt.", "r²SCAN+rVV10": 35.7, "PBEsol": 39.4, "LDA": 35.1}], "agreement": {"margin": 1.3, "all methods": {"on_each_member's_sign": {"agree": 2, "disagree": 0}, "on_each_pair's_order": {"agree": 1, "disagree": 0}}, "PBEsol against r²SCAN+rVV10": {"on_each_member's_sign": {"agree": 2, "disagree": 0}, "on_each_pair's_order": {"agree": 1, "disagree": 0}, "mean_difference": 6.1, "mean_absolute_difference_as_percent_of_the_mean_size": 15.3, "mean_absolute_difference_in_changes_between_members_as_percent_of_their_mean_size": 56.5}, "LDA against r²SCAN+rVV10": {"on_each_member's_sign": {"agree": 2, "disagree": 0}, "on_each_pair's_order": {"agree": 1, "disagree": 0}, "mean_difference": 1.9, "mean_absolute_difference_as_percent_of_the_mean_size": 6.3, "mean_absolute_difference_in_changes_between_members_as_percent_of_their_mean_size": 58.8}}}, {"quantity": "the gap, in eV", "methods_and_checks": ["DFT in VASP at 0 K, in small ordered cells, from structures that the learned potential PET-MAD proposed. Each functional has its own relaxations, but for the hybrids and any G₀W₀, which are on the r²SCAN+rVV10 structures. Of the checks against measurements that bear on such cells, HSE06 passed 1 and missed none, as the members' records say. A doped cell is one arrangement in one shape of cell, either of which can decide the sign of a change."], "members": [{"member": "Ba", "note": "Its own record lists a doubt.", "r²SCAN+rVV10": 3.67, "PBEsol": 3.2, "LDA": 3.23, "HSE06": 4.7, "dielectric-dependent hybrid": 5.05}, {"member": "Sr", "note": "Its own record lists a doubt.", "r²SCAN+rVV10": 4.24, "PBEsol": 3.74, "LDA": 3.79, "HSE06": 5.31, "dielectric-dependent hybrid": 5.77}], "agreement": {"margin": 0.02, "all methods": {"on_each_member's_sign": {"agree": 2, "disagree": 0}, "on_each_pair's_order": {"agree": 1, "disagree": 0}}, "PBEsol against r²SCAN+rVV10": {"on_each_member's_sign": {"agree": 2, "disagree": 0}, "on_each_pair's_order": {"agree": 1, "disagree": 0}, "mean_difference": -0.485, "mean_absolute_difference_as_percent_of_the_mean_size": 12.3, "mean_absolute_difference_in_changes_between_members_as_percent_of_their_mean_size": 5.3}, "LDA against r²SCAN+rVV10": {"on_each_member's_sign": {"agree": 2, "disagree": 0}, "on_each_pair's_order": {"agree": 1, "disagree": 0}, "mean_difference": -0.445, "mean_absolute_difference_as_percent_of_the_mean_size": 11.3, "mean_absolute_difference_in_changes_between_members_as_percent_of_their_mean_size": 1.8}, "HSE06 against r²SCAN+rVV10": {"on_each_member's_sign": {"agree": 2, "disagree": 0}, "on_each_pair's_order": {"agree": 1, "disagree": 0}, "mean_difference": 1.05, "mean_absolute_difference_as_percent_of_the_mean_size": 26.5, "mean_absolute_difference_in_changes_between_members_as_percent_of_their_mean_size": 7.0}, "dielectric-dependent hybrid against r²SCAN+rVV10": {"on_each_member's_sign": {"agree": 2, "disagree": 0}, "on_each_pair's_order": {"agree": 1, "disagree": 0}, "mean_difference": 1.45, "mean_absolute_difference_as_percent_of_the_mean_size": 36.8, "mean_absolute_difference_in_changes_between_members_as_percent_of_their_mean_size": 26.3}}}]}